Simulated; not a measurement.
{"formula": "K2Cu2PdBr6", "space_group": "C2/m", "property": "relaxed structure and formation energy", "method": {"name": "r²SCAN+rVV10", "program": "dft"}, "notes": ["A learned potential took the relaxation's first steps, and DFT finished it. No distortion of lower symmetry was looked for, except any that an order of spins or orbitals brings, so the crystal may be unstable against one.", "The hull is built from a list of measured and predicted phases of these elements, in the same method. Most of those were relaxed by a learned potential and then loosely by DFT, which in a few left the potential's cell as it was.", "In our tests the cohesive energies of 22 transition metals missed by 0.4 eV per atom on average, and a compound carries its elements' errors in proportion.", "A label such as Br1 counts that element's sites, in the structure's order.", "The formation energy is relative to bcc K, fcc Cu, fcc Pd (ferromagnetic in r²SCAN+rVV10, unlike the real metal; the moments lower that metal by about 10 meV per Pd atom) and solid Br₂.", "Our list of phases has no other structure of this formula, so none was compared.", "r²SCAN binds monovalent Cu in halides too weakly against divalent Cu and the metal, by 0.3 to 0.5 eV for each Cu atom in our tests against measurement. So it makes the real CuCl, CuBr and CuI unstable, and halides with less Cu too stable.", "r²SCAN+rVV10 puts Cu's and Ag's filled d levels too high, so such a compound's gap is typically 1 to 2 eV too narrow, and can close."], "caution": "Some of these results are doubtful; see the notes after them.", "values": {"formation_energy_eV_per_atom": -0.941, "energy_above_hull_meV_per_atom": 34, "cohesive_energy_eV_per_atom": 3.07, "band_gap_eV": 0.66, "gap_is_direct": false, "least_direct_gap_eV": 0.78, "density_g_per_cm3": 4.37, "volume_Å3_per_atom": 27.31, "magnetic_order": "none", "dimensions_of_bonding": 3, "is_polar": false, "nearest_neighbours_Å": {"Cu–Br": 2.33, "Pd–Br": 2.45, "K–Br": 3.27}, "neighbours": {"K": "8 Br at 3.27 to 3.62 Å and 1 Pd at 3.59 Å [4 more Br at 4.33 to 4.37 Å]", "Cu": "3 Br (1 at 2.33 and 2 at 2.37 Å) and 1 Cu at 2.70 Å [CuBr₃, flat, with angles of 104 and 127°]", "Pd": "4 Br at 2.45 Å [PdBr₄ square]", "Br1": "1 Cu at 2.33 Å and 4 K (1 at 3.27, 1 at 3.41 and 2 at 3.60 Å)", "Br2": "1 Cu at 2.37 Å, 1 Pd at 2.45 Å (Cu–Br–Pd 111°) and 2 K at 3.46 and 3.62 Å"}, "shortest_distances_of_other_pairs_Å": {"Cu–Pd": 3.97}, "lowest_mixture_of_other_formulas": [{"formula": "K2PdBr4", "space_group": "P4/mmm", "share_of_atoms": 0.509, "formation_energy_eV_per_atom": -1.32, "structure_is_from": "the Materials Project"}, {"formula": "Cu3Br4", "space_group": "P-43m", "share_of_atoms": 0.382, "formation_energy_eV_per_atom": -0.405, "structure_is_from": "OQMD"}, {"formula": "KBr", "space_group": "Fm-3m", "share_of_atoms": 0.073, "formation_energy_eV_per_atom": -1.979, "structure_is_from": "the Materials Project"}, {"formula": "PdCu", "space_group": "Pm-3m", "share_of_atoms": 0.036, "formation_energy_eV_per_atom": -0.121, "structure_is_from": "the Materials Project"}], "energy_above_that_mixture_meV_per_atom": 34}, "structure": {"cell": {"a": 14.218, "b": 7.155, "c": 5.977, "beta": 98.8}, "sites": [["K", "4i", 0.2041, 0, 0.7132], ["Cu", "4i", 0.4752, 0, 0.2728], ["Pd", "2a", 0, 0, 0], ["Br", "4i", 0.3099, 0, 0.2385], ["Br", "8j", 0.0767, 0.2384, 0.2616]], "relaxed_in": "r²SCAN+rVV10", "before_relaxation": {"source": "a calculated one from the Alexandria database", "space_group": "C2/m", "cell": {"a": 14.675, "b": 7.21, "c": 6.5, "beta": 104.45}, "sites": [["K", "4i", 0.2143, 0, 0.706], ["Cu", "4i", 0.4678, 0, 0.2821], ["Pd", "2a", 0, 0, 0], ["Br", "4i", 0.3039, 0, 0.2308], ["Br", "8j", 0.0688, 0.2396, 0.2694]]}}, "notes_on_the_results": {"notes": ["With a gap as narrow as this crystal's, r²SCAN+rVV10 can put the wrong valley lowest, as it does in Ge.", "Through its 3 Br, Cu shares corners with 2 Pd. Through its 4 Br, Pd shares corners with 4 Cu. That count leaves out K.", "No lower state came from starting with parallel or opposed spins.", "The band gap is indirect, from the zone-boundary point k = (0, 0, 0.5) to the zone-boundary point k = (0.5, 0.5, −0.5). The least direct gap lies at the zone-boundary point k = (0.5, 0.5, −0.5). Here k is in the reciprocal axes of the conventional cell."], "on_the_method": {"known_error": "On compounds with a large volume per atom in our tests, it missed measured formation enthalpies by 0.06 eV per atom and volumes by 1.7% on average. Its competing phases and elements may have used any of our builds. Put on one zero, their energies agreed within 0.13 meV per atom in nine of ten, but about one magnetic run in fifty ended in another state."}}, "run_times": {"relaxation_and_ground_state": ["The learned potential PET-MAD, first guess at the structure, which DFT may not use (11 atoms): 12 s on 4 vCPUs (Intel Xeon).", "r²SCAN+rVV10 single point, 3 runs (11 atoms): from 12 s (48 k-points, light settings) to 28 s (48 k-points, spin-polarised, light settings) on 4 vCPUs (Intel Xeon), summing to 63 s.", "r²SCAN+rVV10 single point, 2 runs (11 atoms): 6 s (192 k-points) and 7 s (147 k-points) on 16 vCPUs.", "r²SCAN+rVV10 relaxation (11 atoms, 60 k-points, 6 steps): 10 s on 16 vCPUs (Intel Xeon).", "r²SCAN+rVV10 single point with band energies, 2 runs (11 atoms, 90 k-points): 6 s (bands at 24 k-points) and 9 s (bands at 135 k-points) on 16 vCPUs.", "Together these used 15 vCPU-minutes."]}}